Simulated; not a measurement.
{"molecule": "Mn(SiH3)(CO)5", "what": "How pentacarbonyl(silyl)manganese ionises, takes up an electron and breaks into ions, in the gas", "formula": "C5H3MnO5Si", "ligands": {"SiH3": "silyl", "CO": "carbonyl"}, "about": "Each species is calculated as one molecule in vacuum, in its lowest form found. Molecules are chosen to fill series, and some have never been made.", "series": ["The ions of Mn(CO)5X, in the gas", "Ions by the loss of X from Mn(CO)5X, in the gas", "Ions by the loss of CO from Mn(CO)5X, in the gas"], "method": {"program": "PySCF 2.15.1, with density fitting. Our own code converges most of its orbitals, by direct minimisation, moves the atoms, and does some of its sums in a faster order.", "structures": "Relaxed in ωB97X-D3(BJ) and def2-TZVP (def2-SVP on C and H past 12 atoms), with core potentials beyond Kr, and with diffuse s and p functions for an anion. Differences of its forces gave the harmonic vibrations. Hirshfeld's charges and spins rest on spherical, spin-restricted Hartree–Fock atoms in their ground configurations, with fractional fillings.", "search": "A neutral's shapes, conformers and spins were searched with the learned potential OrbMol-v2, and then with DFT. Each ion was relaxed in its likely spins, first in def2-SVP, from the neutral's structure, from forms that the potential proposed and, with up to 8 atoms, from stretched and bent ones. It's the lowest form that any start reached, even if its bonds changed. Other isomers weren't searched for, and may lie lower. A second search for Mn(SiH3)(CO)5⁻ started with a neutral ligand pulled off.", "energies": "Differences of single points on those structures, with all electrons and scalar relativity (X2C), in x2c-TZVPPall with diffuse s, p and d functions (on H, x2c-TZVPall with a diffuse s). Each electronic state is the lowest found in ωB97X-D3(BJ), and the other methods start from it. Open shells are unrestricted, and so is a singlet where that was found to lower it. The main method is ωB97M-V, whose VV10 term is added after convergence, and B2GP-PLYP is a double hybrid. Each species has the spin that is lowest in ωB97M-V, unless all three other functionals put another lower. PBE0, and r²SCAN more so, tend to spread a hole or an extra electron too widely, which makes such ions too stable. An anion counts only if it holds its electron, in ωB97M-V and at its own structure, since the energy of one that doesn't depends on the basis.", "shared_terms": "Every method's value includes the same spin–orbit shift, from two-component X2C with Boettger's screening, in a split-valence basis, with 30% exact and 70% non-collinear Slater exchange, whose spin part is scaled where a transition metal's spin would otherwise change. In tests that scaling itself lowered a state by up to 0.14 eV (2% of an ionisation energy), and which states had it isn't recorded. The shift can also miss much of a degenerate level's lowering, which matters most in small radicals of heavy metals. Adiabatic values and thresholds are for 0 K, with the same unscaled zero-point energies. Vertical ones have none. An affinity is positive where the anion lies below the neutral.", "neutrals_whose_search_was_refined_in_PBE0-D3(BJ)_in_dft": ["Mn(SiH3)(CO)5", "Mn(CO)5", "SiH3", "Mn(SiH3)(CO)4", "CO"]}, "checks_against_measurements": ["On 24 measured vertical ionisation energies of transition metals' compounds (d⁰ and d¹⁰ halides and oxides, metallocenes and two carbonyls), ωB97M-V is off by a mean of 0.22 eV (2.3%), which passes the limit of 5% that was set beforehand, as do its trends. It had no case like this one, so this counts as unchecked.", "On 23 measured adiabatic ionisation energies of transition metals' compounds (small oxides, carbonyls, Cp compounds and three monofluorides), ωB97M-V is off by a mean of 0.22 eV (2.9%), which passes the limit of 5% that was set beforehand, as do its trends. It had no case like this one, so this counts as unchecked.", "On 36 measured adiabatic electron affinities of transition metals' compounds (mostly oxides and carbonyls, with only two halides), ωB97M-V is off by a mean of 0.20 eV (9.8%), which passes the limit of 12% that was set beforehand, as do its trends. It had no case like this one, so this counts as unchecked.", "On 14 measured vertical detachment energies (two thirds of them of metal halides' closed-shell anions), ωB97M-V is off by a mean of 0.13 eV (2.7%), but that is too few to judge. It gave no value for 1 more. Its mean signed error is -2.0%, and its largest is 0.22 eV. Its differences between related molecules are 17% off, and 5 of the 5 that are clearly not zero have the right sign. The other methods' mean errors are PBE0-D3(BJ) 11.1% on 14, r²SCAN-D4 15.0% on 14, B2GP-PLYP-D3(BJ) 5.4% on 14, CCSD(T) 1.2% on 14.", "On 16 measured thresholds of dissociative ionisation (of halomethanes, three hydrides and three carbonyls), ωB97M-V is off by a mean of 0.25 eV (2.1%), which passes the limit of 3% that was set beforehand, as do its trends. It had no case like this one, so this counts as unchecked.", "Vertical affinities and the other thresholds have no check of their own."], "check_of_the_search": "120 of these molecules, of up to 25 atoms, were drawn at random and calculated again from other starts, with twice the search. Of 63 main-group ones, 59 kept their ionisation energies and adiabatic affinity within 0.05 eV (about 0.5% of an ionisation energy), and in 1 a value changed by over 0.2 eV or only one search found the ion. Of 57 with a transition metal, 54 kept their ionisation energies and adiabatic affinity within 0.05 eV (about 0.5% of an ionisation energy), and in none a value changed by over 0.2 eV or only one search found the ion.", "check_in_a_second_code": "Psi4 1.11 repeated ωB97M-V's single points for 56 small molecules drawn at random, from its own first guess and with no search for the electronic state. Of 99 adiabatic ionisation energies and affinities, 88 agree within 0.02 eV (about 0.2% of an ionisation energy, or 1% of an affinity), and 9 differ by over 0.1 eV. In 8 of those Psi4's total energies are the higher, as they would be if it stopped in a higher state. The median difference is 0.3 meV. ", "doubts": ["Some of these results are doubtful; see the notes after them."], "ionisation": {"vertical_ionisation_energy": {"eV": {"ωB97M-V": 8.83, "PBE0-D3(BJ)": 8.97, "r²SCAN-D4": 9.16, "B2GP-PLYP-D3(BJ)": 9.88}, "agreement": "They agree on its sign, and span 1.05 eV (12% of ωB97M-V's).", "of_which_eV": {"spin–orbit": 0.0}}, "adiabatic_ionisation_energy": {"eV": {"ωB97M-V": 8.35, "PBE0-D3(BJ)": 8.59, "r²SCAN-D4": 8.9, "B2GP-PLYP-D3(BJ)": 9.66}, "agreement": "They agree on its sign, and span 1.31 eV (16% of ωB97M-V's).", "of_which_eV": {"zero-point": -0.03, "spin–orbit": 0.0}}, "the_ion's_relaxation_from_the_neutral's_structure_in_ωB97M-V_eV": -0.45, "the_orbital_that_is_emptied_in_ωB97M-V": {"percent_on": {"Mn 3d": 74, "O 2p": 13, "C 2p": 9}, "rms_radius_Å": 1.5, "without_that_electron_it_is_a": "doublet"}}, "attachment": {"adiabatic_electron_affinity": {"eV": {"ωB97M-V": 0.59, "PBE0-D3(BJ)": 0.84, "r²SCAN-D4": 0.99, "B2GP-PLYP-D3(BJ)": 1.02}, "agreement": "They agree on its sign, and span 0.43 eV (73% of ωB97M-V's).", "of_which_eV": {"zero-point": 0.08, "spin–orbit": 0.0}}, "anion's_vertical_detachment_energy": {"eV": {"ωB97M-V": 2.04, "PBE0-D3(BJ)": 2.39, "r²SCAN-D4": 2.55, "B2GP-PLYP-D3(BJ)": 2.72}, "agreement": "They agree on its sign, and span 0.68 eV (33% of ωB97M-V's).", "of_which_eV": {"spin–orbit": 0.0}}, "the_extra_electron's_orbital_in_the_relaxed_anion_in_ωB97M-V": {"percent_on": {"C 2p": 37, "Mn 3d": 27, "O 2p": 21, "C 2s": 8, "beyond the free atoms' filled and partly filled shells": 5}, "rms_radius_Å": 1.9, "without_that_electron_it_is_a": "singlet"}, "notes": ["At the neutral's structure, Mn(SiH3)(CO)5⁻ isn't bound in these calculations, so no vertical affinity is given."]}, "breaking": {"a_threshold_is": "The least energy that an electron has to bring, for two parts at rest in their lowest forms. An ion can appear later than that, since no barrier or rate of breaking is calculated, and attachment happens only at the molecule's resonances, which aren't calculated either. A negative threshold means that the step gives out energy. To break a bond into neutrals or an ion pair, an electron usually has to excite the molecule first, which can take several eV more than the energy given. Only the breaks that are listed were calculated, and another, such as one within a ligand or the loss of H2 or HX, may need less.", "breaks": [{"parts": [{"species": "Mn(CO)5", "name": "pentacarbonylmanganese", "spins": {"Mn(CO)5": "doublet", "Mn(CO)5⁺": "singlet", "Mn(CO)5⁻": "singlet"}, "in_ωB97M-V_eV": {"adiabatic ionisation energy": 7.08, "adiabatic electron affinity": 2.24}}, {"species": "SiH3", "name": "silyl radical", "spins": {"SiH3": "doublet", "SiH3⁺": "singlet", "SiH3⁻": "singlet"}, "in_ωB97M-V_eV": {"adiabatic ionisation energy": 7.97, "adiabatic electron affinity": 1.45}}], "thresholds": [{"bond dissociation energy at 0 K": "Mn(SiH3)(CO)5 → Mn(CO)5 + SiH3", "eV": {"ωB97M-V": 2.69, "PBE0-D3(BJ)": 2.52, "r²SCAN-D4": 2.48, "B2GP-PLYP-D3(BJ)": 2.64}, "agreement": "They agree on its sign, and span 0.21 eV (8% of ωB97M-V's).", "of_which_eV": {"zero-point": -0.15, "spin–orbit": 0.0}}, {"dissociative ionisation": "e⁻ + Mn(SiH3)(CO)5 → Mn(CO)5⁺ + SiH3 + 2 e⁻", "eV": {"ωB97M-V": 9.77, "PBE0-D3(BJ)": 10.11, "r²SCAN-D4": 10.39, "B2GP-PLYP-D3(BJ)": 11.13}, "agreement": "They agree on its sign, and span 1.36 eV (14% of ωB97M-V's).", "of_which_eV": {"zero-point": -0.15, "spin–orbit": 0.0}, "dissociation_energy_of_Mn(SiH3)(CO)5⁺_into_these_in_ωB97M-V_eV": 1.43}, {"dissociative ionisation": "e⁻ + Mn(SiH3)(CO)5 → Mn(CO)5 + SiH3⁺ + 2 e⁻", "eV": {"ωB97M-V": 10.67, "PBE0-D3(BJ)": 10.75, "r²SCAN-D4": 10.82, "B2GP-PLYP-D3(BJ)": 10.66}, "agreement": "They agree on its sign, and span 0.16 eV (1% of ωB97M-V's).", "of_which_eV": {"zero-point": -0.13, "spin–orbit": 0.0}, "dissociation_energy_of_Mn(SiH3)(CO)5⁺_into_these_in_ωB97M-V_eV": 2.32}, {"dissociative attachment": "e⁻ + Mn(SiH3)(CO)5 → Mn(CO)5⁻ + SiH3", "eV": {"ωB97M-V": 0.46, "PBE0-D3(BJ)": 0.02, "r²SCAN-D4": -0.28, "B2GP-PLYP-D3(BJ)": -1.02}, "agreement": "They disagree on its sign, and span 1.48 eV (322% of ωB97M-V's).", "of_which_eV": {"zero-point": -0.15, "spin–orbit": 0.0}, "dissociation_energy_of_Mn(SiH3)(CO)5⁻_into_these_in_ωB97M-V_eV": 1.05}, {"dissociative attachment": "e⁻ + Mn(SiH3)(CO)5 → Mn(CO)5 + SiH3⁻", "eV": {"ωB97M-V": 1.25, "PBE0-D3(BJ)": 1.21, "r²SCAN-D4": 1.21, "B2GP-PLYP-D3(BJ)": 1.4}, "agreement": "They agree on its sign, and span 0.19 eV (15% of ωB97M-V's).", "of_which_eV": {"zero-point": -0.2, "spin–orbit": 0.0}, "dissociation_energy_of_Mn(SiH3)(CO)5⁻_into_these_in_ωB97M-V_eV": 1.84}, {"ion pair": "e⁻ + Mn(SiH3)(CO)5 → Mn(CO)5⁺ + SiH3⁻ + e⁻", "eV": {"ωB97M-V": 8.33, "PBE0-D3(BJ)": 8.79, "r²SCAN-D4": 9.12, "B2GP-PLYP-D3(BJ)": 9.89}, "agreement": "They agree on its sign, and span 1.56 eV (19% of ωB97M-V's).", "of_which_eV": {"zero-point": -0.2, "spin–orbit": 0.0}}]}, {"parts": [{"species": "Mn(SiH3)(CO)4", "name": "tetracarbonyl(silyl)manganese", "spins": {"Mn(SiH3)(CO)4": "singlet", "Mn(SiH3)(CO)4⁺": "doublet", "Mn(SiH3)(CO)4⁻": "doublet"}, "in_ωB97M-V_eV": {"adiabatic ionisation energy, to Mn(SiH3)(CO)4⁺ (rearranged)": 7.49, "adiabatic electron affinity": 2.34}, "notes": ["Mn(SiH3)(CO)4⁺ has 1 new Mn–H contact at a bonding distance (1.77 Å).", "In the search's def2-SVP, the lowest form with the neutral's bonds is a quartet 0.4 eV higher, which may not be a minimum."]}, {"species": "CO", "name": "carbon monoxide", "spins": {"CO": "singlet", "CO⁺": "doublet"}, "in_ωB97M-V_eV": {"adiabatic ionisation energy": 14.21}, "notes": ["No form of CO⁻ was found that holds its electron and lies less than 1 eV above CO, in ωB97X-D3(BJ) and without zero-point energy."]}], "thresholds": [{"bond dissociation energy at 0 K": "Mn(SiH3)(CO)5 → Mn(SiH3)(CO)4 + CO", "eV": {"ωB97M-V": 1.74, "PBE0-D3(BJ)": 1.96, "r²SCAN-D4": 2.09, "B2GP-PLYP-D3(BJ)": 2.39}, "agreement": "They agree on its sign, and span 0.65 eV (37% of ωB97M-V's).", "of_which_eV": {"zero-point": -0.13, "spin–orbit": 0.0}}, {"dissociative ionisation": "e⁻ + Mn(SiH3)(CO)5 → Mn(SiH3)(CO)4⁺ (rearranged) + CO + 2 e⁻", "eV": {"ωB97M-V": 9.23, "PBE0-D3(BJ)": 9.68, "r²SCAN-D4": 10.06, "B2GP-PLYP-D3(BJ)": 10.64}, "agreement": "They agree on its sign, and span 1.41 eV (15% of ωB97M-V's).", "of_which_eV": {"zero-point": -0.08, "spin–orbit": 0.0}, "dissociation_energy_of_Mn(SiH3)(CO)5⁺_into_these_in_ωB97M-V_eV": 0.89}, {"dissociative ionisation": "e⁻ + Mn(SiH3)(CO)5 → Mn(SiH3)(CO)4 + CO⁺ + 2 e⁻", "eV": {"ωB97M-V": 15.96, "PBE0-D3(BJ)": 15.93, "r²SCAN-D4": 15.93, "B2GP-PLYP-D3(BJ)": 16.41}, "agreement": "They agree on its sign, and span 0.48 eV (3% of ωB97M-V's).", "of_which_eV": {"zero-point": -0.12, "spin–orbit": 0.0}, "dissociation_energy_of_Mn(SiH3)(CO)5⁺_into_these_in_ωB97M-V_eV": 7.61}, {"dissociative attachment": "e⁻ + Mn(SiH3)(CO)5 → Mn(SiH3)(CO)4⁻ + CO", "eV": {"ωB97M-V": -0.59, "PBE0-D3(BJ)": -0.68, "r²SCAN-D4": -0.77, "B2GP-PLYP-D3(BJ)": -1.0}, "agreement": "They agree on its sign, and span 0.41 eV (69% of ωB97M-V's).", "of_which_eV": {"zero-point": -0.15, "spin–orbit": 0.0}, "dissociation_energy_of_Mn(SiH3)(CO)5⁻_into_these_in_ωB97M-V_eV": 0.0}, {"ion pair": "e⁻ + Mn(SiH3)(CO)5 → Mn(SiH3)(CO)4⁻ + CO⁺ + e⁻", "eV": {"ωB97M-V": 13.62, "PBE0-D3(BJ)": 13.29, "r²SCAN-D4": 13.06, "B2GP-PLYP-D3(BJ)": 13.03}, "agreement": "They agree on its sign, and span 0.59 eV (4% of ωB97M-V's).", "of_which_eV": {"zero-point": -0.15, "spin–orbit": 0.0}}]}], "notes": ["In ωB97M-V the lowest dissociative ionisation here is e⁻ + Mn(SiH3)(CO)5 → Mn(SiH3)(CO)4⁺ (rearranged) + CO + 2 e⁻, at 9.23 eV. It's the lowest in the other methods too.", "Of the thresholds given, the lowest whose ion keeps its own bonds is e⁻ + Mn(SiH3)(CO)5 → Mn(CO)5⁺ + SiH3 + 2 e⁻, at 9.77 eV.", "In ωB97M-V the lowest dissociative attachment here is e⁻ + Mn(SiH3)(CO)5 → Mn(SiH3)(CO)4⁻ + CO, at -0.59 eV. Another is lower in B2GP-PLYP-D3(BJ)."]}, "structures": [{"species": "Mn(SiH3)(CO)5", "spin": "singlet", "in_ωB97X-D3(BJ)": {"parts": [{"part": "Mn", "count": 1, "Hirshfeld_charge_e": -0.09}, {"part": "SiH3", "count": 1, "distances_Å": {"Mn–Si": 2.391}, "Hirshfeld_charge_e": -0.09}, {"part": "CO", "count": 4, "distances_Å": {"Mn–C": 1.849}, "Hirshfeld_charge_e": 0.04}, {"part": "CO", "count": 1, "distances_Å": {"Mn–C": 1.837}, "Hirshfeld_charge_e": 0.01}], "angles_degrees": {"C–Mn–C": [89, 90, 96, 168], "C–Mn–Si": [83, 85, 179]}, "zero_point_energy_eV": 1.898, "atoms_Å": "Mn 0.000 0.000 0.000; Si -0.894 -2.201 -0.276; H 0.179 -3.226 -0.416; H -1.730 -2.631 0.882; H -1.754 -2.331 -1.487; C 1.180 -0.550 -1.313; O 1.889 -0.921 -2.124; C 0.729 1.672 0.220; O 1.184 2.708 0.357; C -1.331 0.210 1.267; O -2.162 0.311 2.040; C 1.048 -0.838 1.271; O 1.674 -1.388 2.049; C -1.207 0.488 -1.315; O -1.960 0.756 -2.126"}}, {"species": "Mn(SiH3)(CO)5⁺", "spin": "doublet", "⟨S²⟩_in_ωB97M-V": 0.77, "starts_relaxed": {"by the learned potential": 22, "by DFT": 3}, "in_ωB97X-D3(BJ)": {"parts": [{"part": "Mn", "count": 1, "Hirshfeld_charge_e": 0.02, "Hirshfeld_spin": 0.96}, {"part": "SiH3", "count": 1, "distances_Å": {"Mn–Si": 2.648}, "Hirshfeld_charge_e": 0.16, "Hirshfeld_spin": -0.04}, {"part": "CO", "count": 1, "distances_Å": {"Mn–C": 2.004}, "Hirshfeld_charge_e": 0.21, "Hirshfeld_spin": 0.05}, {"part": "CO", "count": 1, "distances_Å": {"Mn–C": 1.952}, "Hirshfeld_charge_e": 0.18, "Hirshfeld_spin": 0.05}, {"part": "CO", "count": 2, "distances_Å": {"Mn–C": 1.91}, "Hirshfeld_charge_e": 0.14, "Hirshfeld_spin": -0.02}, {"part": "CO", "count": 1, "distances_Å": {"Mn–C": 1.918}, "Hirshfeld_charge_e": 0.16, "Hirshfeld_spin": 0.02}], "angles_degrees": {"C–Mn–C": [89, 94, 102, 107, 151, 172], "C–Mn–Si": [72, 79, 86, 174]}, "zero_point_energy_eV": 1.867, "atoms_Å": "Mn 0.000 0.000 0.000; Si 0.772 -0.883 2.374; H 0.851 0.291 3.268; H -0.242 -1.863 2.819; H 2.095 -1.512 2.179; C -0.766 0.753 -1.692; O -1.195 1.176 -2.640; C 1.710 -0.828 -0.451; O 2.692 -1.297 -0.738; C 0.925 1.610 0.449; O 1.479 2.546 0.752; C -0.851 -1.697 -0.220; O -1.343 -2.709 -0.312; C -1.350 0.463 1.282; O -2.159 0.745 2.019"}}, {"species": "Mn(SiH3)(CO)5⁻", "spin": "doublet", "⟨S²⟩_in_ωB97M-V": 0.76, "starts_relaxed": {"by the learned potential": 20, "by DFT": 4}, "in_ωB97X-D3(BJ)": {"parts": [{"part": "Mn", "count": 1, "Hirshfeld_charge_e": -0.15, "Hirshfeld_spin": 0.37}, {"part": "SiH3", "count": 1, "distances_Å": {"Mn–Si": 2.35}, "Hirshfeld_charge_e": -0.21, "Hirshfeld_spin": 0.02}, {"part": "CO", "count": 1, "distances_Å": {"Mn–C": 1.789}, "Hirshfeld_charge_e": -0.13, "Hirshfeld_spin": 0.0}, {"part": "CO", "count": 2, "distances_Å": {"Mn–C": 1.807}, "Hirshfeld_charge_e": -0.13, "Hirshfeld_spin": 0.05}, {"part": "CO", "count": 1, "distances_Å": {"Mn–C": 2.344}, "Hirshfeld_charge_e": -0.17, "Hirshfeld_spin": 0.42}, {"part": "CO", "count": 1, "distances_Å": {"Mn–C": 1.825}, "Hirshfeld_charge_e": -0.1, "Hirshfeld_spin": 0.06}], "angles_degrees": {"C–Mn–C": [82, 87, 95, 97, 98, 160, 176], "C–Mn–Si": [82, 88, 89, 174]}, "zero_point_energy_eV": 1.818, "atoms_Å": "Mn 0.000 0.000 0.000; Si -0.979 -2.125 -0.225; H -0.059 -3.288 0.030; H -2.144 -2.401 0.685; H -1.531 -2.440 -1.589; C 1.205 -0.466 -1.237; O 1.994 -0.774 -2.027; C 0.642 1.660 0.308; O 1.082 2.716 0.484; C -1.581 0.441 1.674; O -1.409 0.524 2.819; C 0.843 -0.826 1.374; O 1.366 -1.374 2.248; C -1.304 0.448 -1.196; O -2.133 0.698 -1.958"}}], "notes_on_the_results": {"doubts": ["ωB97M-V lies 0.46 eV outside the other functionals' range for e⁻ + Mn(SiH3)(CO)5 → Mn(CO)5⁺ + SiH3⁻ + e⁻ (and over 0.3 eV for the anion's vertical detachment energy and 4 more thresholds), so the main value is unsure. In smaller compounds of transition metals where it did so, CCSD(T) usually lay towards the others.", "The double hybrid lies 0.76 eV outside the other functionals' range for e⁻ + Mn(SiH3)(CO)5 → Mn(CO)5⁺ + SiH3⁻ + e⁻ (and over 0.6 eV for the vertical ionisation energy, the adiabatic ionisation energy and 2 more thresholds). Either side may be wrong, as where one determinant describes a species badly."]}, "run_times": ["ωB97X-D3(BJ) relaxations of a neutral species, with its vibrations, and its single points in four functionals and with spin–orbit coupling, and its ions at that structure, its Hartree–Fock orbitals and its dipole in small fields, in PySCF (15 atoms): 1,108 s on 16 vCPUs (Intel Xeon).", "search over the ions' shapes, conformers and spins, with the learned potential OrbMol-v2, 4 runs (4 to 15 atoms): 14 to 111 s each on 4 vCPUs (AMD EPYC).", "ωB97X-D3(BJ) relaxations of a cation, with its vibrations, and its single points in four functionals and with spin–orbit coupling, in PySCF (15 atoms): 1,814 s on 16 vCPUs (AMD EPYC).", "ωB97X-D3(BJ) relaxations of an anion, with its vibrations, and its single points in four functionals and with spin–orbit coupling, in PySCF (15 atoms): 2,857 s on 16 vCPUs (Intel Xeon).", "ωB97X-D3(BJ) relaxations of an anion, in PySCF (15 atoms): 3,579 s on 32 vCPUs (Intel Xeon).", "ωB97X-D3(BJ) relaxations of a neutral species, with its vibrations, and its single points in four functionals and with spin–orbit coupling, and its ions at that structure, its Hartree–Fock orbitals and its dipole in small fields, in PySCF, 2 runs (11 to 13 atoms): 1,616 to 3,378 s each on 8 vCPUs (AMD EPYC).", "ωB97X-D3(BJ) relaxations of a cation, with its vibrations, and its single points in four functionals and with spin–orbit coupling, in PySCF, 2 runs (11 to 13 atoms): 2,099 to 2,974 s each on 8 vCPUs (AMD EPYC).", "ωB97X-D3(BJ) relaxations of an anion, with its vibrations, and its single points in four functionals and with spin–orbit coupling, in PySCF, 2 runs (11 to 13 atoms): 2,344 to 3,383 s each on 8 vCPUs (AMD EPYC, Intel Xeon).", "ωB97X-D3(BJ) relaxations of a neutral species, with its vibrations, and its single points in four functionals and with spin–orbit coupling, and its ions at that structure, its Hartree–Fock orbitals and its dipole in small fields, in PySCF, 2 runs (2 to 4 atoms): 21 to 38 s each on 4 vCPUs (AMD EPYC, Intel Xeon).", "ωB97X-D3(BJ) relaxations of a cation, with its vibrations, and its single points in four functionals and with spin–orbit coupling, in PySCF, 2 runs (2 to 4 atoms): 26 to 35 s each on 4 vCPUs (AMD EPYC).", "ωB97X-D3(BJ) relaxations of an anion, with its vibrations, and its single points in four functionals and with spin–orbit coupling, in PySCF (4 atoms): 55 s on 4 vCPUs (AMD EPYC).", "ωB97X-D3(BJ) relaxations of an anion, in PySCF (2 atoms): 14 s on 4 vCPUs (AMD EPYC)."]}